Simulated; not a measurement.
{"material": "amorphous Hf₀.₆Nb₀.₄O₁.₆N₀.₄ on GaN", "family": "amorphous insulators on GaN and silicon carbide", "design": {"channel": "GaN", "host": "Hf", "guest": "Nb", "share": 0.4, "nitrogen": 0.2}, "what": "one cell of amorphous Hf₀.₆Nb₀.₄O₁.₆N₀.₄", "formula": "Hf21Nb14N14O56", "method": "Quenched from the melt with the learned potential PET-MAD, which also gave the vibrations, and relaxed with its cell in r²SCAN (our DFT code). The gap with vibrations is from one snapshot, so its difference from the gap at rest is noisy. A gap is at Γ. It passes over one filled level for every 20 anions, and up to as many empty ones that are spread over fewer than ten atoms. The optical permittivity is from r²SCAN in VASP.", "check_against_measurements": {"summary": "Barriers for holes were compared with 18 photoemission values from three groups, mostly of simple oxides on GaN. A change of insulator within one group's values was 0.63 eV off, against 1.03 eV for predicting no change, but among the metal oxides alone it was hardly better than predicting no change. Barriers for electrons failed the same check (1.6 eV off, no better than no change), and oxynitrides, the interface's own dipole and the other properties are unchecked.", "properties": {"barrier for holes": {"bar": "missed, with an error in a change of 0.63 eV, where 0.5 was allowed and predicting no change gives 1.03", "least_change_taken_as_resolved": "0.65 eV"}}, "failed": {"barrier for electrons": "an error in a change of 1.63 eV, against a bar of 0.50 and 1.60 for predicting no change"}}, "known_limit": "Against 12 measured cases on GaN and SiC, ten of this method's conduction edges were within about 0.8 eV, as often high as low. MgO's was about 3 eV too low, and that of an oxide of Al and Ti 1.5 eV too high. So a change in the barrier for electrons between insulators was no better than predicting none.", "caveats": ["By our own rule, a cell is partly crystallised if its cations' strongest Bragg peak is over half a perfect crystal's. Glassy ones have 0.15 to 0.4 of it, and some lie between.", "The hybrid's gaps of these glasses can miss those of real films by about 2 eV either way. Silica's is 9.9 eV against a measured 8.9 (Afanas'ev and Stesmans, 2000), and MgO's barriers on GaN are 2.3 eV for holes and 0.1 for electrons, against a measured 1.2 and 2.8 (Supardan and colleagues, 2019)."], "quench_ps": 13.8, "partly_crystallised": false, "density_g_cm3": 7.178, "optical_permittivity_zz": 5.246, "gap_ev": {"r2scan": 2.686, "hse06": 3.506, "dielectric_dependent_pbe0": 3.802, "dielectric_dependent_pbe0_with_vibrations": 3.572}, "cations": {"Hf": {"anions_around": 6.333, "median_bond_angstrom": 2.11}, "Nb": {"anions_around": 5.857, "median_bond_angstrom": 2.018}}, "largest_force_left_ev_angstrom": 0.045, "structure_from_learned_potential": {"lattice_angstrom": [[11.266, 0.0, 0.0], [0.0, 11.266, 0.0], [0.0, 0.0, 11.266]], "sites_fractional": [["Hf", 0.8382, 0.9337, 0.508], ["O", 0.2335, 0.3456, 0.2404], ["O", 0.2355, 0.1115, 0.648], ["Hf", 0.7895, 0.3848, 0.2813], ["O", 0.6789, 0.8365, 0.549], ["O", 0.6277, 0.2928, 0.65], ["O", 0.3056, 0.4715, 0.9882], ["O", 0.0056, 0.3253, 0.0], ["O", 0.221, 0.775, 0.3722], ["O", 0.5003, 0.67, 0.4162], ["O", 0.7652, 0.6232, 0.6452], ["O", 0.847, 0.8398, 0.8488], ["O", 0.2709, 0.9852, 0.281], ["N", 0.1838, 0.2398, 0.8429], ["Nb", 0.4768, 0.0192, 0.2209], ["Hf", 0.9645, 0.1815, 0.3342], ["Nb", 0.1669, 0.6043, 0.9638], ["O", 0.88, 0.315, 0.4227], ["Hf", 0.8693, 0.6526, 0.832], ["Nb", 0.3371, 0.4695, 0.179], ["N", 0.334, 0.3442, 0.5088], ["Hf", 0.1582, 0.5377, 0.6919], ["Hf", 0.6319, 0.1913, 0.7968], ["O", 0.7717, 0.5246, 0.4009], ["O", 0.2848, 0.7348, 0.0054], ["O", 0.546, 0.0454, 0.7203], ["O", 0.795, 0.1479, 0.7195], ["Nb", 0.0776, 0.183, 0.9525], ["N", 0.1424, 0.2151, 0.3887], ["N", 0.5084, 0.5786, 0.0097], ["O", 0.0711, 0.066, 0.2303], ["O", 0.0971, 0.9508, 0.483], ["Hf", 0.5509, 0.9624, 0.5588], ["Hf", 0.728, 0.8352, 0.9862], ["O", 0.0589, 0.7966, 0.2295], ["Nb", 0.2609, 0.279, 0.6717], ["O", 0.4235, 0.3333, 0.1048], ["N", 0.3532, 0.3849, 0.777], ["N", 0.1563, 0.5519, 0.1332], ["Nb", 0.6986, 0.4608, 0.685], ["Hf", 0.8664, 0.0205, 0.8215], ["O", 0.8359, 0.2005, 0.2119], ["Hf", 0.6832, 0.4891, 0.9825], ["Hf", 0.4921, 0.9919, 0.9081], ["Nb", 0.5304, 0.2947, 0.2642], ["Nb", 0.864, 0.7653, 0.2685], ["O", 0.1141, 0.4872, 0.8583], ["Hf", 0.7461, 0.1625, 0.0599], ["N", 0.7373, 0.6609, 0.9566], ["O", 0.8097, 0.4775, 0.1141], ["Nb", 0.1859, 0.3765, 0.4359], ["Nb", 0.4344, 0.7223, 0.0709], ["Hf", 0.42, 0.5123, 0.4806], ["Hf", 0.9086, 0.5476, 0.5294], ["O", 0.0651, 0.531, 0.4418], ["O", 0.4073, 0.0177, 0.0589], ["O", 0.579, 0.4439, 0.8298], ["O", 0.7047, 0.2819, 0.9379], ["O", 0.2091, 0.1845, 0.067], ["N", 0.8312, 0.3979, 0.6158], ["O", 0.0496, 0.0478, 0.8247], ["O", 0.5821, 0.5181, 0.56], ["O", 0.9993, 0.6442, 0.9632], ["N", 0.6872, 0.028, 0.9233], ["O", 0.8725, 0.7281, 0.4635], ["N", 0.4101, 0.8377, 0.5663], ["O", 0.2685, 0.6292, 0.8129], ["O", 0.9086, 0.9197, 0.3422], ["Nb", 0.232, 0.1667, 0.2492], ["N", 0.4671, 0.4397, 0.3056], ["O", 0.9069, 0.1073, 0.4835], ["O", 0.1826, 0.8256, 0.6972], ["O", 0.4781, 0.6574, 0.7551], ["O", 0.6994, 0.0574, 0.5139], ["O", 0.9805, 0.3699, 0.2458], ["O", 0.618, 0.0895, 0.1719], ["O", 0.3706, 0.64, 0.2062], ["O", 0.4675, 0.1805, 0.8899], ["O", 0.9975, 0.6117, 0.6795], ["O", 0.654, 0.3354, 0.1536], ["O", 0.6567, 0.284, 0.3831], ["O", 0.2662, 0.5239, 0.357], ["O", 0.8266, 0.8476, 0.1277], ["Hf", 0.3988, 0.809, 0.3768], ["Hf", 0.6752, 0.6679, 0.4726], ["O", 0.2998, 0.5994, 0.5887], ["N", 0.1307, 0.3705, 0.6139], ["O", 0.7998, 0.4841, 0.8351], ["N", 0.4968, 0.9682, 0.385], ["Hf", 0.7705, 0.2283, 0.5404], ["O", 0.9461, 0.6155, 0.2447], ["Hf", 0.9854, 0.4659, 0.1054], ["Hf", 0.1151, 0.9798, 0.6618], ["Nb", 0.3474, 0.7717, 0.7023], ["Hf", 0.3342, 0.2835, 0.9474], ["N", 0.4025, 0.1709, 0.2759], ["O", 0.9048, 0.1108, 0.9786], ["O", 0.5484, 0.833, 0.9893], ["O", 0.7071, 0.7361, 0.3036], ["Hf", 0.1262, 0.6348, 0.2985], ["O", 0.3869, 0.8857, 0.8151], ["O", 0.4611, 0.8379, 0.2036], ["Nb", 0.1163, 0.9227, 0.323], ["Nb", 0.4311, 0.5312, 0.8503], ["O", 0.9306, 0.9445, 0.6581]]}, "structure_after_r2scan": {"lattice_angstrom": [[11.471, 0.087, -0.23], [0.087, 11.179, -0.049], [-0.23, -0.049, 11.083]], "sites_fractional": [["Hf", 0.8372, 0.936, 0.5013], ["O", 0.2373, 0.3466, 0.2449], ["O", 0.2268, 0.1113, 0.6451], ["Hf", 0.7962, 0.3921, 0.2755], ["O", 0.6806, 0.8331, 0.5524], ["O", 0.6264, 0.2892, 0.6492], ["O", 0.301, 0.4712, 0.9936], ["O", 0.0127, 0.3221, 0.9968], ["O", 0.2178, 0.7793, 0.3654], ["O", 0.5003, 0.6732, 0.4186], ["O", 0.773, 0.6078, 0.6405], ["O", 0.846, 0.8316, 0.8481], ["O", 0.2667, 0.9865, 0.2851], ["N", 0.1856, 0.237, 0.8441], ["Nb", 0.485, 0.0269, 0.2185], ["Hf", 0.9708, 0.1895, 0.3378], ["Nb", 0.1702, 0.6014, 0.965], ["O", 0.8918, 0.329, 0.4328], ["Hf", 0.8668, 0.6434, 0.8321], ["Nb", 0.3347, 0.4735, 0.185], ["N", 0.329, 0.3516, 0.517], ["Hf", 0.1564, 0.5486, 0.6845], ["Hf", 0.6317, 0.1866, 0.7982], ["O", 0.7797, 0.5247, 0.4065], ["O", 0.2764, 0.7398, 0.0105], ["O", 0.5415, 0.0444, 0.72], ["O", 0.7899, 0.1381, 0.7233], ["Nb", 0.0849, 0.178, 0.9527], ["N", 0.1486, 0.2148, 0.3934], ["N", 0.5019, 0.5838, 0.0051], ["O", 0.0682, 0.0737, 0.2267], ["O", 0.0925, 0.9553, 0.4779], ["Hf", 0.5559, 0.96, 0.5564], ["Hf", 0.7241, 0.8322, 0.9821], ["O", 0.0464, 0.7979, 0.2263], ["Nb", 0.2518, 0.2791, 0.6712], ["O", 0.4275, 0.338, 0.1073], ["N", 0.3527, 0.3814, 0.7816], ["N", 0.1576, 0.5531, 0.1387], ["Nb", 0.6956, 0.4532, 0.6909], ["Hf", 0.8722, 0.0114, 0.8203], ["O", 0.8343, 0.2114, 0.2154], ["Hf", 0.6798, 0.4879, 0.9894], ["Hf", 0.4909, 0.991, 0.9034], ["Nb", 0.5362, 0.3021, 0.2616], ["Nb", 0.8578, 0.7657, 0.2708], ["O", 0.1215, 0.4883, 0.8487], ["Hf", 0.7576, 0.1437, 0.0586], ["N", 0.7368, 0.6561, 0.9566], ["O", 0.8221, 0.47, 0.1073], ["Nb", 0.1873, 0.3832, 0.4329], ["Nb", 0.4304, 0.7289, 0.068], ["Hf", 0.4215, 0.519, 0.4867], ["Hf", 0.9099, 0.5053, 0.5383], ["O", 0.0681, 0.5358, 0.449], ["O", 0.4096, 0.0194, 0.0559], ["O", 0.5793, 0.4402, 0.8301], ["O", 0.7036, 0.2717, 0.9523], ["O", 0.215, 0.1796, 0.0712], ["N", 0.8286, 0.3783, 0.6354], ["O", 0.0531, 0.0421, 0.8246], ["O", 0.5865, 0.5151, 0.5573], ["O", 0.9998, 0.6296, 0.9653], ["N", 0.689, 0.0219, 0.9212], ["O", 0.863, 0.7492, 0.4526], ["N", 0.407, 0.8449, 0.5611], ["O", 0.2728, 0.6298, 0.8151], ["O", 0.9053, 0.9308, 0.3343], ["Nb", 0.2363, 0.1642, 0.2551], ["N", 0.4601, 0.4342, 0.3198], ["O", 0.904, 0.1137, 0.483], ["O", 0.1807, 0.8169, 0.6853], ["O", 0.4761, 0.6522, 0.7453], ["O", 0.6977, 0.0567, 0.5111], ["O", 0.9903, 0.3685, 0.2496], ["O", 0.619, 0.1087, 0.1754], ["O", 0.3759, 0.6414, 0.2075], ["O", 0.47, 0.1811, 0.8911], ["O", 0.9913, 0.6045, 0.68], ["O", 0.6444, 0.3859, 0.1627], ["O", 0.6689, 0.2887, 0.3803], ["O", 0.2654, 0.5309, 0.3586], ["O", 0.8092, 0.8611, 0.1327], ["Hf", 0.3948, 0.8107, 0.3687], ["Hf", 0.6793, 0.6673, 0.4681], ["O", 0.2981, 0.6079, 0.5869], ["N", 0.1237, 0.3753, 0.6116], ["O", 0.797, 0.476, 0.8426], ["N", 0.4984, 0.9652, 0.3814], ["Hf", 0.7703, 0.2273, 0.5368], ["O", 0.9428, 0.615, 0.2452], ["Hf", 0.9923, 0.4629, 0.103], ["Hf", 0.1139, 0.9761, 0.6601], ["Nb", 0.3472, 0.7716, 0.6922], ["Hf", 0.3373, 0.281, 0.9498], ["N", 0.4073, 0.1746, 0.2749], ["O", 0.913, 0.1036, 0.9792], ["O", 0.5475, 0.8319, 0.9858], ["O", 0.703, 0.7213, 0.2915], ["Hf", 0.1193, 0.6382, 0.303], ["O", 0.3805, 0.8846, 0.8148], ["O", 0.462, 0.842, 0.2001], ["Nb", 0.1098, 0.9259, 0.3167], ["Nb", 0.4281, 0.5304, 0.8471], ["O", 0.9336, 0.942, 0.6546]]}, "run_times": ["r²SCAN and HSE06 on the channel's crystal in our DFT code (4 atoms): 11 s on 16 vCPUs (Intel Xeon).", "melt, quench and vibrations of the glass with PET-MAD, 6 runs (105 atoms): 1,153 to 2,369 s each on 4 vCPUs (AMD EPYC, Intel Xeon).", "r²SCAN relaxation of the glass in our DFT code, 6 runs (105 atoms): 283 to 1,343 s each on 16 vCPUs (AMD EPYC, Intel Xeon).", "levels of the glass in our DFT code, once with HSE06 and twice with dielectric-dependent PBE0, 6 runs (105 atoms): 607 to 931 s each on 16 vCPUs (Intel Xeon).", "melt and quench of the insulator on the channel with PET-MAD, 10 runs (281 atoms): 701 to 1,917 s each on 16 vCPUs (AMD EPYC, Intel Xeon).", "r²SCAN relaxation of the stack in our DFT code, 10 runs (371 atoms): 555 to 1,282 s each on 16 vCPUs (AMD EPYC, Intel Xeon)."]}